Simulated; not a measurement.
{"formula": "Sr2GdWO6", "space_group": "C2/m", "property": "magnetic ordering temperature, exchange couplings and magnons", "method": {"name": "r²SCAN+U (U = 3 eV on W) fit to collinear orders' energies, with a classical Monte Carlo", "program": "The DFT code and UppASD 6.0.2", "known_error": "On oxides and fluorides with a U it was mostly too low, and came within a quarter of the measured ordering temperature for 7 of 9 in our first test but only 1 of 11 in a second, where it gave 0.1 to 2 times the measured one, and it was far too high for a ferromagnetic iodide."}, "notes": ["These values belong to the calculated collinear order, which may well not be the real one, and another order would have others.", "The couplings are from the energies of collinear orders, with the relaxed crystal held. 22 runs were made, in cells of up to 20 atoms. The k-meshes have 32 to 64 points.", "The model leaves out anisotropy, which can hold a collinear order against a small gain.", "The Curie–Weiss temperature is much rougher than an ordering temperature, and can have the wrong sign where couplings compete.", "A coupling's neighbours are the number of such pairs that an atom of its first site has, on average.", "With a U the couplings and magnons may still be too strong. Classical spins order too low, which can hide that in the temperature.", "The values leave out spin–orbit coupling.", "The remaining notes are on the crystal's structure and ground state.", "The gap in r²SCAN+U may be too narrow, but a U on Mo or W can also open a gap in a crystal that is really a metal.", "The magnetic orders were compared without spin–orbit coupling, which is strong on W, and can change which is lowest.", "r²SCAN+U can choose the wrong magnetic order, or give one to a crystal that really has none."], "caution": "Some of these results are doubtful; see the notes after them.", "structure": {"cell": {"a": 10.021, "b": 5.911, "c": 5.926, "beta": 125.43}, "sites": [["Sr", "4i", 0.2471, 0, 0.7288], ["Gd", "2a", 0, 0, 0], ["W", "2d", 0, 0.5, 0.5], ["O", "4i", 0.275, 0, 0.1829], ["O", "8j", 0.0527, 0.2619, 0.3187]], "relaxed_in": "r²SCAN+U (U = 3 eV on W)", "starting_structure": "a calculated one from the Alexandria database"}, "values": {"neel_temperature_K": null, "mean_field_temperature_K": null, "curie_weiss_temperature_K": -5.7, "model_keeps_the_order": false, "magnon_bandwidth_meV": null, "mean_spins_with_what_they_induce_μB": {"Gd": 7.0, "W": 1.0}, "chief_couplings": [{"pair": "Gd–W", "distance_Å": 4.08, "neighbours": 2, "spins": "parallel", "J_meV": 0.41}, {"pair": "Gd–W", "distance_Å": 4.18, "neighbours": 4, "spins": "half opposed", "J_meV": -1.28}, {"pair": "Gd–W", "distance_Å": 7.15, "neighbours": 2, "spins": "opposed", "J_meV": 0.01}, {"pair": "W–W", "distance_Å": 5.82, "neighbours": 4, "spins": "half opposed", "J_meV": 0.16}, {"pair": "W–W", "distance_Å": 5.88, "neighbours": 4, "spins": "half opposed", "J_meV": 0.03}, {"pair": "W–W", "distance_Å": 5.91, "neighbours": 2, "spins": "opposed", "J_meV": -4.52}, {"pair": "W–W", "distance_Å": 5.93, "neighbours": 2, "spins": "opposed", "J_meV": -2.5}, {"pair": "W–W", "distance_Å": 8.17, "neighbours": 2, "spins": "parallel", "J_meV": -0.33}, {"pair": "Gd–Gd", "distance_Å": 5.88, "neighbours": 4, "spins": "half opposed", "J_meV": 0.01}, {"pair": "Gd–Gd", "distance_Å": 8.17, "neighbours": 2, "spins": "parallel", "J_meV": -0.01}]}, "ground_state": {"method": "r²SCAN+U", "program": "dft", "energy_above_hull_meV_per_atom": 32, "magnetic_order": "antiferromagnetic"}, "notes_on_the_results": {"notes": ["They are fitted to E = −Σ J e·e over pairs of unit vectors, so a positive J favours parallel spins. There are 13 couplings, out to 8.2 Å, which take in those of longer bonds. Of the couplings, 3 are too small to tell from none, and taken as none. The fit has no separate term for 2 bonds within that reach, the shortest at 7.18 Å, so their couplings are either missing or taken in by others. The fit misses the energies by 0.00 meV per spin, where those energies span 11 meV per spin.", "All of one atom's couplings add up to: Gd +0.79, W +14.2 meV. In such a sum each counts as positive where it favours this order. In the model, parallel spins lie 9.4 meV per spin above this order, with the structure held.", "Cooled in UppASD, the model ends in a spiral or canted state, 0.21 meV per spin below this order. That gain is 5.4% of the cooled state's energy. In that state the Gd–W pairs at 4.18 Å that are parallel in this order have a mean cosine of −0.20, and the Gd–W pairs at 4.18 Å that are opposed in this order have a mean cosine of −0.20.", "In a classical Monte Carlo (UppASD) the cooled state orders at 7.0 K, against 57 K in mean field. Since that state isn't the collinear order that was calculated, neither of its temperatures is given as a value.", "With the same couplings, quantum spins that all had one S would have mean-field and Curie–Weiss temperatures (S + 1)/S times as large as these classical ones. But the model's moments differ in size, and if the real spins do too, no such factor holds.", "The remaining notes are on the crystal's structure and ground state.", "The lowest calculated mixture of competing phases rests on the fitted energy of W, with which that metal's compounds are usually off by 0.1 eV for each of its atoms, and seldom by over 0.3. Alloys and other metal-rich compounds of W are left out in r²SCAN+U, and one of them might lower the mixture."]}, "run_times": {"this_property": ["r²SCAN+U single point, 8 runs (20 atoms, spin-polarised): from 12 s (36 k-points) to 23 s (32 k-points) on 16 vCPUs (Intel Xeon), summing to 2.2 min.", "r²SCAN+U single point, 14 runs (spin-polarised): from 17 s (10 atoms, 4×4×4 k-mesh) to 37 s (20 atoms, 32 k-points) on 4 vCPUs (Intel Xeon), summing to 6.7 min.", "UppASD, classical Heisenberg Monte Carlo temperature scan with the model's ground state (4 spins and 36 couplings per cell, supercells of some thousands of spins): 26 s on 16 vCPUs (Intel Xeon).", "Together these used 68 vCPU-minutes."]}}